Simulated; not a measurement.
{"formula": "CaZn3O4", "space_group": "Cm", "property": "point defect", "of": {"defect": "Cl on O's site", "site": ["O", "2a", 0.3087, 0, 0.2922]}, "method": {"name": "r²SCAN supercell at one k-point, searched from several starting structures in PBEsol, relaxed in VASP, given its energies by single points in our DFT code, corrected for its size, and set against HSE06's band edges", "program": "VASP 6.6.1 for the supercells' structures, with our DFT code for their energies, our DFT code for the band edges and the permittivity, and pydefect 0.10.1 for the correction", "known_error": "Twenty donors' levels were 0.15 eV from measured ones on average, but the seven deeper than 0.1 eV were 0.4 off and the worst 1.4; formation energies were 0.5 eV off for Schottky and Frenkel pairs, nearly all in halides, and a like calculation of neutral oxygen vacancies was 0.8 eV off. All those tests but the oxygen vacancies' had VASP's energies for the supercells, and not our DFT code's. The cells weren't relaxed again in our DFT code, which would usually change the energies only slightly."}, "notes": ["The remaining notes are on the crystal's structure and ground state.", "The gap of an oxide of Zn, Cd, In or tetravalent Sn in r²SCAN is often half the real one."], "caution": "Some of these results are doubtful; see the notes after them.", "structure": {"cell": {"a": 12.103, "b": 3.374, "c": 5.784, "beta": 117.89}, "sites": [["Ca", "2a", 0, 0, 0], ["Zn", "2a", 0.2402, 0, 0.8913], ["Zn", "2a", 0.5006, 0, 0.4877], ["Zn", "2a", 0.7557, 0, 0.4133], ["O", "2a", 0.0552, 0, 0.6887], ["O", "2a", 0.3087, 0, 0.2922], ["O", "2a", 0.5742, 0, 0.2545], ["O", "2a", 0.7935, 0, 0.7895]], "relaxed_in": "r²SCAN", "starting_structure": "a calculated one from the Alexandria database"}, "values": {"host_band_gap_eV": 3.02, "stable_charges": [1, 0], "further_charges_may_be_stable": true, "transition_levels": [{"charges": "+1/0", "above_valence_band_eV": 2.98, "below_conduction_band_eV": 0.04, "kind": "shallow donor"}], "formation_energy_with_fermi_level_at_valence_band_top_eV": {"+1": -2.68, "0": 0.3}, "formation_energy_with_fermi_level_in_mid_gap_eV": -1.17, "growth_for_these_energies": {"favours_the_defect": "most", "chemical_potentials_from_elements_at_0_K_eV": {"Cl": -2.57, "O": -3.27}, "in_equilibrium_with": ["the phases into which the crystal would decompose, in its place", "elemental Zn", "solid CaO from the Materials Project", "solid ZnO from the Materials Project", "solid Ca₄OCl₆ from the Materials Project"]}}, "ground_state": {"method": "r²SCAN", "program": "our DFT code", "energy_above_hull_meV_per_atom": 100, "magnetic_order": "none"}, "notes_on_the_results": {"notes": ["Charges from +1 to −1 were calculated, in a supercell of 72 atoms whose images lie 10.1 Å apart. There, at one mean-value k-point, away from Γ, VASP relaxed twelve defect structures with PBEsol, and then, with r²SCAN, the best at each charge that the defect held. A relaxation stops, often at its first step in the second functional, once it is predicted to gain under 4 meV more in the first or 8 meV in the second, and that gain is counted. One that runs out of steps may have up to 50 meV left. The size correction (after Kumagai and Oba) uses a static permittivity of 8.8 to 9.5 by axis. Of three sites it is on the one that is lowest at a charge of +1, by 0.85 and 1.59 eV in PBEsol. Its other charges were started only there, and on another site its levels may differ. Of the four sites that O has, only three were calculated.", "Aligned by the mean electrostatic potential, HSE06's valence-band top lies 0.85 eV below r²SCAN's, and its conduction-band bottom 0.36 eV above r²SCAN's, whose gap is 1.81 eV with the supercell's settings. Unless it is said below, a deep level stays put while those edges move, so its depth changes by that edge's shift.", "The formation energies and levels are from single points in our DFT code with r²SCAN, at the same k-point, on the structures that VASP relaxed: the perfect cell's and the defect's at a charge of +1. The elements' energies are our DFT code's too, as the chemical potentials are. The structures, the spins, the orbitals that decide which states count and the band masses are VASP's. So are r²SCAN's own gap and band edges above.", "The level (+1/0) is shallow: no deeper state of its electron was found by a search that began in PBEsol, and a hydrogen-like model with a calculated band mass of 0.26 free-electron masses binds it by roughly 0.043 eV.", "At a charge of +1, it has 4 Zn at 2.46 to 2.59 Å and 1 Ca at 3.32 Å, where O had 4 Zn at 2.05 Å and 1 Ca at 3.30 Å.", "These energies put the crystal 100 meV per atom above its competing phases of other formulas, so it is taken as level with them, which narrows the chemical potentials' range or fixes them.", "At a charge of −1 the extra electrons spread widely from each of the search's usual starting structures that settled in PBEsol, whose conduction band lies too low. So four distorted starting structures were relaxed again at a k-point where that band lies 0.95 eV higher. None gave a settled structure with those electrons localised in the gap. A DX centre isn't ruled out.", "Cl₂ and O₂ are taken as no richer than at 1000 K and 1 bar, and all else is at 0 K. With the Fermi level less than 2.68 eV above the valence-band top its energy is below zero, so it would form until it had pushed the Fermi level back. No growth is in equilibrium with so unstable a crystal. Its own atoms' chemical potentials are on average 0.10 eV higher than those that are used, and one element's may be many times that, which would shift the formation energies, but not the levels. The supercell's shape and volume were held, and the strain around this Cl reaches its images, so the formation energies may be too high or too low.", "Only the nearest neighbours are listed, so longer bonds may be left out. HSE06 often makes so wide a gap too narrow, by a few tenths of an eV or, in the widest, by over 2 eV, so levels may lie further from one edge or both than is given, and one just inside the true gap may be missed. The edges' error also passes into the formation energies of charged states, and of those with a shallow or localised carrier.", "The remaining notes are on the crystal's structure and ground state.", "Learned potentials relaxed some other structures of this formula and put them higher, and DFT didn't calculate them, so one may still be lower."]}, "run_times": {"this_property": ["Our DFT code, r²SCAN single point (8 atoms, 96 k-points): 8 s on 4 vCPUs (AMD EPYC).", "Our DFT code, HSE06 single point with band energies (8 atoms, 108 k-points, bands at 1 k-point): 39 s on 16 vCPUs (AMD EPYC).", "Our DFT code, r²SCAN single point with band energies (8 atoms, 225 k-points, bands at 4 k-points): 11 s on 4 vCPUs (AMD EPYC).", "Our DFT code, r²SCAN DFPT Γ-point phonons, permittivity and Born charges with their ground state (8 atoms, 135 k-points, further k-points of its own for the field's response): 37 s on 16 vCPUs (AMD EPYC).", "pydefect, finite-size charge corrections, 11 runs: 2 to 3 s each on 4 vCPUs (Intel Xeon), summing to 26 s.", "Our DFT code, r²SCAN single point, 2 runs (72 atoms, 1 k-point): 29 s (charged cell) and 34 s on 4 vCPUs (Intel Xeon).", "Its runs, timed or not, include those on the perfect crystal, and any on an element, but not those behind its hull of competing phases."]}}